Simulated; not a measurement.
{"formula": "CsCu2AuS2", "space_group": "C2/m", "property": "band gap", "method": {"name": "HSE06, without phonons or spin–orbit coupling, but for the values that name the coupling", "program": "dft", "known_error": "In our tests on 80 compounds of Cu or Ag, HSE06 missed the measured gap by 0.35 eV on average, and was usually too narrow."}, "notes": ["The change that spin–orbit coupling makes to the gap is from HSE06 made self-consistent with it.", "Coordinates of k are in the reciprocal axes of the conventional cell."], "structure": {"cell": {"a": 9.903, "b": 5.308, "c": 6.088, "beta": 89.97}, "sites": [["Cs", "2a", 0, 0, 0], ["Cu", "4f", 0.25, 0.25, 0.5], ["Au", "2d", 0, 0.5, 0.5], ["S", "4i", 0.3213, 0, 0.7539]], "relaxed_in": "r²SCAN+rVV10", "starting_structure": "a calculated one from the Open Quantum Materials Database"}, "values": {"band_gap_eV": 2.31, "gap_type": "indirect", "valence_top_at": "zone-boundary point k = (0, 0, 0.5)", "conduction_bottom_at": "zone-boundary point k = (0.5, 0.5, 0)", "least_direct_gap_eV": 2.86, "least_direct_gap_at": "zone-boundary point k = (0, 0, 0.5)", "band_gap_with_spin_orbit_eV": 2.23, "least_direct_gap_with_spin_orbit_eV": 2.74}, "ground_state": {"method": "r²SCAN+rVV10", "program": "dft", "energy_above_hull_meV_per_atom": 29, "band_gap_eV": 1.51, "band_gap_with_spin_orbit_eV": 1.45, "magnetic_order": "none"}, "run_times": {"this_property": ["HSE06 single point with band energies, 2 runs (6 atoms): 11 s (36 k-points, bands at 1 k-point) and 18 s (75 k-points, bands at 5 k-points) on 16 vCPUs (Intel Xeon).", "HSE06+SOC single point with band energies (6 atoms, 36 k-points, bands at 1 k-point): 91 s on 16 vCPUs (Intel Xeon).", "Together these used 32 vCPU-minutes."]}}